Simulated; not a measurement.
{"formula": "Zn4B6O13", "space_group": "I-43m", "property": "dielectric response", "method": {"name": "r²SCAN perturbation theory, at 0 K", "program": "dft", "known_error": "In our tests against measurements, in r²SCAN, electronic permittivities of main-group and closed-shell compounds were typically 4% too high (65 crystals), and static ones under 20 were 4% off (85, mostly measured at room temperature)."}, "notes": ["The indices and the reflectance, at normal incidence, hold well below the gap and above the vibrations, and the polarisability is by Clausius and Mossotti's relation.", "Tensors have x along a and y in the plane of a and b, and a Born tensor is that of the atom at its site's listed position, with a row for each direction of the field. An element's sites are numbered in the structure's order.", "The listed frequencies are harmonic, at Γ and transverse, with each degenerate set given once. Stability away from Γ wasn't calculated.", "The static permittivity is for a cell that keeps its shape, so it leaves out any part from a piezoelectric strain.", "The remaining notes are on the crystal's structure and ground state.", "The gap in r²SCAN is typically 20 to 30% too narrow, by our tests."], "values": {"static_permittivity": 7.33, "electronic_permittivity": 3.11, "ionic_permittivity": 4.22, "refractive_index": 1.76, "principal_refractive_indices": [1.764, 1.764, 1.764], "birefringence": 0.0, "reflectance_below_the_gap": 0.076, "electronic_polarisability_Å3_per_formula_unit": 20.5, "static_permittivity_tensor": [[7.33, 0, 0], [0, 7.33, 0], [0, 0, 7.33]], "electronic_permittivity_tensor": [[3.11, 0, 0], [0, 3.11, 0], [0, 0, 3.11]], "born_charges_e": [{"site": "Zn", "mean": 2.13, "tensor": [[2.13, 0.09, 0.09], [0.09, 2.13, 0.09], [0.09, 0.09, 2.13]]}, {"site": "B", "mean": 2.51, "tensor": [[2.59, 0, 0], [0, 2.48, -0.04], [0, 0.04, 2.48]]}, {"site": "O1", "mean": -1.87}, {"site": "O2", "mean": -1.81, "tensor": [[-1.83, 0.69, 0.08], [0.69, -1.83, 0.08], [0.03, 0.03, -1.77]]}], "infrared_active_frequencies_cm-1": [180, 196, 277, 465, 470, 652, 716, 906, 1039, 1071], "permittivity_that_each_adds": [0.25, 1.61, 0.21, 0.0, 0.4, 0.01, 0.3, 1.22, 0.02, 0.2], "other_optical_frequencies_cm-1": [137, 180, 253, 288, 415, 419, 422, 450, 663, 724, 735, 800, 840, 886, 915, 1073, 1085], "highest_polar_longitudinal_frequency_cm-1": 1180}, "measured": ["The measured static permittivity is 7.24, on a single crystal (quoted by Shannon et al., American Mineralogist, 1992).", "A static permittivity can change greatly with temperature where a phonon is soft.", "Measured: refractive index 1.7464 (at 589 nm).", "Measured: static permittivity 6.8 (polycrystal, 293 K, impedance spectroscopy at 1 MHz)."], "structure": {"cell": {"a": 7.463}, "sites": [["Zn", "8c", 0.1527, 0.1527, 0.1527], ["B", "12d", 0.25, 0.5, 0], ["O", "2a", 0, 0, 0], ["O", "24g", 0.14, 0.14, 0.4151]], "relaxed_in": "r²SCAN", "starting_structure": "a measured one from the Crystallography Open Database"}, "ground_state": {"method": "r²SCAN", "program": "dft", "energy_above_hull_meV_per_atom": 0, "magnetic_order": "none"}, "notes_on_the_results": {"notes": ["Of the 4.22 that the ions add to the mean permittivity, 1.61 comes from the vibration at 196 cm⁻¹ (kinetic energy 56% O and 35% Zn), 1.22 from that at 906 cm⁻¹ (51% B and 49% O) and 0.40 from that at 470 cm⁻¹ (93% O). The lowest vibration that adds 0.1 or more is at 180 cm⁻¹ (88% Zn and 11% O), and adds 0.25. The polar vibrations' mean frequency, weighted by what each adds and taken over inverse squares, is 274 cm⁻¹.", "The lowest optical vibration's kinetic energy is 84% Zn and 14% O, and the highest one's 51% O and 49% B."]}, "run_times": {"this_property": ["r²SCAN DFPT Γ-point phonons, permittivity and Born charges with their ground state (23 atoms, 4×4×4 k-mesh): 1.8 min on 16 vCPUs (AMD EPYC)."]}}